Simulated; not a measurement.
{"formula": "CaTa4O11", "space_group": "P6_322", "property": "the band gap in LAK, TASK, mTASK or HLE17, semilocal stand-ins for a hybrid", "method": {"name": "a meta-GGA made for gaps, starting from the crystal as relaxed in r²SCAN", "program": "VASP 6.6.1", "settings": {"functional": "TASK"}, "run_in": "TASK", "in_general": "Each meta-GGA is self-consistent on the ground state's structure and magnetic order, without spin–orbit coupling. Against measured gaps, our mean signed errors for s–p semiconductors and for insulators over 4.5 eV were: TASK +0.1 and −0.5 eV, mTASK +0.4 and +0.5, LAK −0.2 and −2.4, HLE17 −0.3 and −1.7, and r²SCAN −0.6 and −2.5. All were low for oxides with empty d shells, and TASK averaged −0.7 in oxides and fluorides. VASP gives the levels, and our own scripts find the band edges. Any check in GPAW calls Libxc through a wrapper of our own for LAK and HLE17, and makes some of its PAW files afresh."}, "structure": {"cell": {"a": 6.222, "c": 12.287}, "sites": [["Ca", "2c", "1/3", "2/3", 0.25], ["Ta", "2d", "1/3", "2/3", 0.75], ["Ta", "6g", 0.6414, 0, 0], ["O", "4f", "1/3", "2/3", 0.034], ["O", "6g", 0.2457, 0, 0], ["O", "12i", 0.0545, 0.4343, 0.6557]], "relaxed_in": "r²SCAN", "starting_structure": "a measured one from the Crystallography Open Database"}, "values": {"band_gap_in_TASK_in_eV": 4.65, "excess_of_the_least_direct_gap_over_the_band_gap_in_TASK_in_eV": 0.08}, "notes_on_the_results": {"notes": ["Band gap in TASK, by VASP, on the structure that r²SCAN gave: 4.65 eV, indirect, from A to a point near k = (0.32, 0.32, 0.2). The least direct gap is 4.73 eV, at a point near k = (0, 0, 0.25). Here k is in the reciprocal axes of the conventional cell.", "Band gap in r²SCAN itself, by our DFT code in the ground state: 4.09 eV, indirect, from A to a point near k = (0.32, 0.32, 0.2)."]}, "run_times": {"this_calculation": ["VASP, TASK ground state and band-edge search (32 atoms, 32 k-points): 15 min on 16 vCPUs (AMD EPYC)."]}}